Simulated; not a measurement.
{"formula": "Pr5Ni19", "space_group": "R-3m", "property": "magnetic moments under pressure", "method": {"name": "r²SCAN, from cells of slightly less and more volume with the shape and atoms relaxed, at 0 K", "program": "our DFT code", "known_error": "In our tests of r²SCAN on three strongly magnetic metals, the net moment's fall with pressure was within 12% of the measured one in two of them, but three times too small in YFe₂, and in 29 crystals whose d ln m/d ln V was 1 or more, another meta-GGA found no magnetic order in half, and typically differed by a factor of two in the rest; none of those tests used our PAW files with 4f in the core."}, "notes": ["The remaining notes are on the crystal's structure and ground state.", "Pr is calculated as trivalent, with its 4f electrons held in the core, so their moment and levels are left out. Its PAW file is pslibrary's, regenerated with an added f projector that was set by agreement with VASP.", "r²SCAN can give a metal moments that are too large, or that the real one lacks, and can choose the wrong order."], "caution": "The crystal's structure or ground state is in some doubt; see the notes after the results.", "values": {"log_moment_slope_with_log_volume": 1.83, "hydrostatic_bulk_modulus_GPa": 140}, "structure": {"cell": {"a": 4.98, "c": 48.286}, "sites": [["Pr", "3a", 0, 0, 0], ["Pr", "6c", 0, 0, 0.0782], ["Pr", "6c", 0, 0, 0.1514], ["Ni", "3b", 0, 0, 0.5], ["Ni", "6c", 0, 0, 0.2515], ["Ni", "6c", 0, 0, 0.3333], ["Ni", "6c", 0, 0, 0.4148], ["Ni", "18h", 0.1666, 0.8334, 0.2927], ["Ni", "18h", 0.166, 0.834, 0.4554]], "relaxed_in": "r²SCAN", "starting_structure": "a calculated one from the Materials Project"}, "ground_state": {"method": "r²SCAN", "program": "our DFT code", "energy_above_hull_meV_per_atom": 0, "magnetic_order_without_4f_moments": "ferromagnetic", "kind_of_order_is_decided_in_this_method": false}, "notes_on_the_results": {"notes": ["With 2% less and more volume (steps of 0.02 in ln V), and the shape and atoms relaxed, in the same magnetic order, the pressure changes by +2.93 and −2.66 GPa, which is a bulk modulus of 140 GPa. Each 1% of volume changes a by 0.33% and c by 0.33%.", "The integral of the spin density's size, which is 0.35 μB per atom, changes by −3.53% when squeezed and by +3.78% when stretched, so d ln m/d ln V is 1.83. The net moment changes by −0.144 and +0.158 μB per formula unit.", "The remaining notes are on the crystal's structure and ground state.", "The magnetic order is undecided, since the lowest states are too close to rank with confidence."]}, "run_times": {"this_property": ["Our DFT code, r²SCAN relaxation in a fixed cell, 5 runs (24 atoms, 256 k-points, spin-polarised): from 86 s (1 step) to 2.2 min (4 steps) on 16 vCPUs (Intel Xeon), summing to 9.6 min."]}}